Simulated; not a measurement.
{"formula": "Gd2MoO3(SeO3)3", "space_group": "P-1", "property": "relaxed structure and formation energy", "method": {"name": "r²SCAN", "program": "dft", "known_error": "On oxides and halides in our tests, it missed measured formation enthalpies by 0.07 eV per atom and volumes by 1% on average. Its competing phases and elements may have used any of our builds. Put on one zero, their energies agreed within 0.13 meV per atom in nine of ten, but about one magnetic run in fifty ended in another state."}, "notes": ["A learned potential took the relaxation's first steps, and DFT finished it. No distortion of lower symmetry was looked for, except any that an order of spins or orbitals brings, so the crystal may be unstable against one.", "The hull is built from a list of measured and predicted phases of these elements, in the same method. Most of those were relaxed by a learned potential and then loosely by DFT, which in a few left the potential's cell as it was.", "In our tests the cohesive energies of 22 transition metals missed by 0.4 eV per atom on average, and a compound carries its elements' errors in proportion.", "A label such as Gd1 counts that element's sites, in the structure's order.", "Our list of phases has no other structure of this formula, so none was compared.", "In a wide-gap oxide of Ti, V, Nb, Ta, Mo or W, the gap in r²SCAN is typically 0 to 15% below the measured edge of absorption, by our tests.", "r²SCAN can choose the wrong magnetic order, or give one to a crystal that really has none."], "caution": "Some of these results are doubtful; see the notes after them.", "structure": {"cell": {"a": 6.574, "b": 7.137, "c": 10.891, "alpha": 85.13, "beta": 73.03, "gamma": 86.4}, "sites": [["Gd", "2i", 0.2043, 0.1802, 0.1668], ["Gd", "2i", 0.2684, 0.3601, 0.4897], ["Mo", "2i", 0.2787, 0.1093, 0.7927], ["Se", "2i", 0.2016, 0.6602, 0.2168], ["Se", "2i", 0.2116, 0.8601, 0.5078], ["Se", "2i", 0.3398, 0.6411, 0.8592], ["O", "2i", 0.0393, 0.1901, 0.3933], ["O", "2i", 0.0573, 0.8694, 0.1972], ["O", "2i", 0.0835, 0.601, 0.3803], ["O", "2i", 0.1005, 0.4997, 0.15], ["O", "2i", 0.1788, 0.8315, 0.8208], ["O", "2i", 0.2139, 0.1682, 0.9517], ["O", "2i", 0.2808, 0.0364, 0.5842], ["O", "2i", 0.307, 0.3254, 0.7008], ["O", "2i", 0.3557, 0.6638, 0.5416], ["O", "2i", 0.4306, 0.3457, 0.2677], ["O", "2i", 0.4444, 0.7326, 0.9629], ["O", "2i", 0.455, 0.9735, 0.2345]], "relaxed_in": "r²SCAN", "before_relaxation": {"source": "a measured one from the Crystallography Open Database", "space_group": "P-1", "cell": {"a": 6.557, "b": 7.117, "c": 10.879, "alpha": 85.22, "beta": 72.75, "gamma": 86.55}, "sites": [["Gd", "2i", 0.2038, 0.1802, 0.1664], ["Gd", "2i", 0.2686, 0.3605, 0.4883], ["Mo", "2i", 0.2796, 0.111, 0.7914], ["Se", "2i", 0.2021, 0.6608, 0.2162], ["Se", "2i", 0.2128, 0.8604, 0.5081], ["Se", "2i", 0.3378, 0.6417, 0.8603], ["O", "2i", 0.0407, 0.1884, 0.3934], ["O", "2i", 0.0574, 0.8691, 0.1977], ["O", "2i", 0.0849, 0.6016, 0.38], ["O", "2i", 0.1007, 0.5008, 0.1496], ["O", "2i", 0.1776, 0.8307, 0.8218], ["O", "2i", 0.214, 0.1696, 0.9505], ["O", "2i", 0.2809, 0.0375, 0.5843], ["O", "2i", 0.3086, 0.3286, 0.7013], ["O", "2i", 0.3542, 0.6645, 0.5424], ["O", "2i", 0.4312, 0.3458, 0.2663], ["O", "2i", 0.441, 0.7356, 0.9641], ["O", "2i", 0.4545, 0.9713, 0.2361]]}}, "values": {"formation_energy_eV_per_atom": -2.037, "energy_above_hull_meV_per_atom": 0, "cohesive_energy_eV_per_atom": 5.11, "band_gap_eV": 3.23, "gap_is_direct": false, "least_direct_gap_eV": 3.28, "density_g_per_cm3": 5.73, "volume_Å3_per_atom": 13.52, "magnetic_order": "antiferromagnetic", "kind_of_order_is_decided_in_this_method": false, "net_moment_μB_per_formula_unit": 0.0, "dimensions_of_bonding": 3, "is_polar": false, "nearest_neighbours_Å": {"Se–O": 1.67, "Mo–O": 1.74, "Gd–O": 2.33}, "neighbours": {"Gd1 and Gd2": "8 O at 2.33 to 2.49 Å", "Mo": "6 O (3 at 1.74 to 1.76 and 3 at 2.10 to 2.37 Å) [MoO₆ octahedron, uneven bonds, angles 74 to 105°]", "Se1, Se2 and Se3": "3 O at 1.67 to 1.77 Å [SeO₃ trigonal pyramid]", "O1, O3, O9 and O10": "1 Se at 1.72 to 1.75 Å and 2 Gd at 2.35 to 2.49 Å", "O2 and O5": "1 Se at 1.75 to 1.77 Å, 1 Mo at 2.10 to 2.18 Å and 1 Gd at 2.43 to 2.49 Å", "O4 and O11": "1 Se at 1.67 to 1.68 Å and 1 Gd at 2.35 to 2.42 Å", "O6, O8 and O12": "1 Mo at 1.74 to 1.76 Å and 1 Gd at 2.33 to 2.38 Å", "O7": "1 Se at 1.72 Å, 1 Mo at 2.37 Å and 1 Gd at 2.45 Å"}, "shortest_distances_of_other_pairs_Å": {"Gd–Mo": 3.63, "Gd–Gd": 3.81}, "lowest_mixture_of_other_formulas": [{"formula": "Gd2(SeO3)3", "space_group": "P-1", "share_of_atoms": 0.778, "formation_energy_eV_per_atom": -1.996, "structure_is_by_analogy": true}, {"formula": "MoO3", "space_group": "P2_1/c", "share_of_atoms": 0.222, "formation_energy_eV_per_atom": -2.069, "structure_is_from": "the Materials Project"}], "energy_above_that_mixture_meV_per_atom": -25}, "measured": ["Measured at an unlisted temperature: a = 6.557 Å, b = 7.117 Å, c = 10.879 Å, α = 85.22°, β = 72.75° and γ = 86.55° (Shen et al., Inorganic Chemistry, 2005; COD 4340406). The relaxed volume is 0.8% larger. In the measured cell, the relaxed fractional coordinates put every atom within 0.04 Å of its measured place.", "Measured: volume 13.41 Å³/atom (293 K, diffraction)."], "notes_on_the_results": {"notes": ["The lowest orders that were compared lie within 1 meV per magnetic atom of each other, so in this method the crystal would order only below about 10 K, if at all, unless other pairs of spins couple more strongly.", "Through its 8 O, Gd1 shares edges with 1 Gd, 1 Mo and 1 Se, and corners with 2 Mo and 4 Se. Through its 8 O, Gd2 shares edges with 3 Gd and 1 Mo, and corners with 7 Se. Through its 6 O, Mo shares edges with 2 Gd, and corners with 2 Gd and 3 Se. Through its 3 O, Se1 shares corners with 4 Gd and 1 Mo. Through its 3 O, Se2 shares corners with 5 Gd and 1 Mo. Through its 3 O, Se3 shares an edge with 1 Gd, and corners with 2 Gd and 1 Mo.", "The formation energy is relative to ferromagnetic hcp Gd, bcc Mo, trigonal Se and O₂ molecules.", "The MoO₃ in the mixture lies 28 meV per atom below a measured form, which is in space group Pnma (COD 9014987).", "The relaxed crystal is itself among the listed phases, one from the Materials Project, and the Materials Project or the COD lists a sample in its space group.", "The magnetic order is undecided, since the lowest states are too close to rank with confidence.", "The band gap is indirect, from the zone-boundary point k = (0, 0.5, 0.5) to a point near k = (0.39, −0.25, 0.05). The least direct gap lies at a point near k = (−0.22, 0.32, 0.18). Here k is in the reciprocal axes of the conventional cell."]}, "run_times": {"relaxation_and_ground_state": ["The learned potential PET-OMat, first guess at the structure, which DFT may not use (36 atoms): 17 s on 4 vCPUs (AMD EPYC).", "r²SCAN single point, 43 runs (spin-polarised): from 14 s (36 atoms, 24 k-points, light settings) to 2.0 min (36 atoms, 90 k-points) on 16 vCPUs, summing to 26 min.", "r²SCAN relaxation (36 atoms, 24 k-points, spin-polarised, 7 steps): 44 s on 16 vCPUs (AMD EPYC).", "r²SCAN single point with band energies, 2 runs (36 atoms, 90 k-points, spin-polarised): 2.1 min (bands at 52 k-points) and 3.1 min (bands at 108 k-points) on 16 vCPUs (AMD EPYC).", "Together these used 8.5 vCPU-hours."]}}